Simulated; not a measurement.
{"formula": "NdCrOSe2", "space_group": "C2/m", "property": "lattice thermal conductivity", "of": {"temperature_K": 600}, "method": {"name": "the phonons' Boltzmann equation with three-phonon, four-phonon and isotope scattering but none by electrons or spins, and wave-like tunnelling between branches, on forces from r²SCAN", "program": "Our DFT code, phono3py 4.13 and FourPhonon 1.3, with our own scripts for the force constants", "known_error": "In our test of r²SCAN near 300 K on 44 crystals that are bonded in three dimensions, it lay typically 13% above single crystals' measured values and 50% above polycrystals', and one in ten was off by a factor of 2. None of those was a metal or a magnet, or held hydrogen."}, "notes": ["The crystal is taken as perfectly ordered, and any mixing of its elements on one kind of site, as in a solid solution, would usually lower the conductivity, and greatly if their masses differ widely.", "The conductivity is a mean over directions, for the perfect lattice as it is at 0 K, whether or not that survives to this temperature.", "The force constants were fitted to the forces in 70 randomly displaced supercells, without the long-range forces of Born charges, which need a gap.", "The forces are those of the antiferromagnetic state that was calculated, at 0 K. Heat that the spins carry is left out, and so is their scattering of phonons. That scattering would lower the lattice's part, above all where the spins are disordered.", "In r²SCAN the crystal has no gap, or one of under 0.1 eV. Heat that electrons carry, which is most of a good metal's, is left out, and so is their scattering of phonons. In our test, InAs, InSb and black phosphorus, whose calculated gaps are under 0.1 eV, came within 13% of their measured conductivities. Cu, TiC and θ-TaN came within 15% of the lattice's part in published calculations that have that scattering, but W was 4 times as high. Al was about 2 to 3.5 times as high as published even without it. TiN, HfN, TaC and NbC, which were checked for their high values, were 4 to 9 times as high as published lattice parts.", "The strongest bonds set the cubic forces' share, which says little of a loosely held atom.", "The carriers' medians are weighted by the heat that each mode carries, and that of the free path needn't be the product of the other two. These medians follow whichever modes still carry the heat, so more scattering can raise them.", "Branches are counted from the lowest at each wavevector.", "The phonons' mesh has 910 wavevectors, and a listed mode's share of the heat is that of all its equivalent wavevectors together. The modes nearest Γ also stand for the longer waves that the mesh misses, so their shares, and those of the lowest frequencies, depend on the mesh.", "Tunnelling between branches is in the conductivity, and is left out of the shares of the heat and of the medians.", "The 4f levels of Nd, which scatter phonons and hold heat in a real crystal, are left out.", "An element's sites are numbered in the order in which the structure lists them.", "The heat capacity and the diffusivity too are the vibrations' alone.", "The supercells' electrons are smeared by 0.2 eV, which weakens any anomaly that comes from the Fermi surface.", "Wavevectors q are in the reciprocal axes of the conventional cell.", "Our tests of these vibrations against measurement had no crystal with a partly filled 4f shell in the core.", "The remaining notes are on the crystal's structure and ground state.", "Nd is calculated as trivalent, with its 4f electrons held in the core, so their moment and levels are left out. Its PAW file is pslibrary's, regenerated with an added f projector that was set by agreement with VASP.", "r²SCAN can give a metal moments that are too large, or that the real one lacks, and can choose the wrong order."], "caution": "The crystal's structure or ground state is in some doubt; see the notes after the results.", "values": {"conductivity_W_per_m_K": 3.2, "conductivity_by_axis_W_per_m_K": {"a": 2.8, "b": 4.2, "c": 2.5}, "isotopically_pure_conductivity_W_per_m_K": 3.2, "conductivity_in_100_nm_grains_W_per_m_K": 2.6, "conductivity_by_axis_within_one_100_nm_grain_W_per_m_K": {"a": 2.3, "b": 3.5, "c": 2.0}, "frequency_below_which_heat_is_carried_in_100_nm_grains_cm-1": {"50%": 77, "90%": 162}, "percent_of_heat_by_the_lowest_three_branches_in_100_nm_grains": 57, "lattice_thermal_diffusivity_mm2_per_s": 1.5, "isochoric_heat_capacity_MJ_per_m3_K": 2.17, "heat_carriers": {"median_free_path_nm": 14, "median_speed_km_per_s": 2.3, "median_lifetime_ps": 5.8, "percent_of_heat_capacity_that_carries_half_the_heat": 2.1}, "frequency_below_which_heat_is_carried_cm-1": {"50%": 67, "90%": 151}, "percent_of_heat_by_frequency_cm-1": {"0 to 20": 4, "20 to 40": 20, "40 to 60": 19, "60 to 80": 17, "80 to 100": 11, "100 to 120": 10, "120 to 140": 6, "140 to 160": 4, "160 to 180": 3, "180 to 200": 2, "over 200": 4}, "percent_of_heat_by_branch": {"1": 20, "2": 21, "3": 23, "4": 6, "5": 5, "6": 3, "7 to 30": 22}, "modes_that_carry_the_most_heat": [{"branch": 3, "at": "q = (0, 1/13, 0)", "equivalent_wavevectors": 2, "frequency_cm-1": 34, "speed_km_per_s": 5.0, "lifetime_ps": 27, "percent_of_heat": 2.3}, {"branch": 3, "at": "q = (0, 0, 1/7)", "equivalent_wavevectors": 2, "frequency_cm-1": 30, "speed_km_per_s": 5.1, "lifetime_ps": 26, "percent_of_heat": 2.0}, {"branch": 3, "at": "q = (1/5, 0, 0)", "equivalent_wavevectors": 2, "frequency_cm-1": 28, "speed_km_per_s": 4.9, "lifetime_ps": 26, "percent_of_heat": 1.7}, {"branch": 3, "at": "q = (1/5, 1/13, 0)", "equivalent_wavevectors": 4, "frequency_cm-1": 45, "speed_km_per_s": 4.9, "lifetime_ps": 11, "percent_of_heat": 1.4}, {"branch": 3, "at": "q = (0, 1/13, 1/7)", "equivalent_wavevectors": 4, "frequency_cm-1": 45, "speed_km_per_s": 4.8, "lifetime_ps": 10, "percent_of_heat": 1.3}, {"branch": 2, "at": "q = (0, 1/13, 1/7)", "equivalent_wavevectors": 4, "frequency_cm-1": 26, "speed_km_per_s": 2.9, "lifetime_ps": 24, "percent_of_heat": 1.1}, {"branch": 3, "at": "q = (1/5, 1/13, −1/7)", "equivalent_wavevectors": 4, "frequency_cm-1": 52, "speed_km_per_s": 4.7, "lifetime_ps": 10, "percent_of_heat": 1.1}, {"branch": 1, "at": "q = (1/5, 0, 0)", "equivalent_wavevectors": 2, "frequency_cm-1": 15, "speed_km_per_s": 2.6, "lifetime_ps": 55, "percent_of_heat": 1.0}], "heat_capacity_weighted_anharmonic_linewidth_percent_of_frequency": 2.0, "cubic_forces_at_classical_thermal_displacements_percent_of_harmonic": 22, "four_phonon_percent_of_heat_carrying_phonons_scattering": 12, "tunnelling_percent_of_conductivity": 6}, "structure": {"cell": {"a": 11.726, "b": 3.841, "c": 8.253, "beta": 90.38}, "sites": [["Nd", "4i", 0.2291, 0, 0.3052], ["Cr", "2a", 0, 0, 0], ["Cr", "2d", 0, 0.5, 0.5], ["O", "4i", 0.3354, 0, 0.5574], ["Se", "4i", 0.0469, 0, 0.699], ["Se", "4i", 0.3597, 0, 0.9707]], "relaxed_in": "r²SCAN", "starting_structure": "a calculated one from the Open Quantum Materials Database"}, "ground_state": {"method": "r²SCAN", "program": "our DFT code", "energy_above_hull_meV_per_atom": 0, "magnetic_order_without_4f_moments": "antiferromagnetic", "kind_of_order_is_decided_in_this_method": false}, "notes_on_the_results": {"notes": ["The conductivity would be 15% higher without four-phonon scattering, and 1% lower in the relaxation-time approximation.", "Our own correction for the longest sound waves, which phono3py's mesh samples poorly, gives 9% of the conductivity.", "The grains' walls are taken to scatter every phonon. The conductivity in grains includes 0.18 W/(m K) of tunnelling, which was calculated again with the walls' scattering added to the modes' widths. The values by axis within one grain include tunnelling.", "Tunnelling isn't calculated again for the mean values without four-phonon scattering and with one isotope of each element, but is held at 0.18 W/(m K).", "By the fitted force constants, the lowest optical mode at Γ is 92 cm⁻¹, moving the atoms mostly along b, with 48% of its kinetic energy on Se (48% on Se2), 28% on Nd and 22% on Cr (19% on Cr1); and the lowest mode of the waves that double the cell, at q = (0, 0, 1/2), is 46 cm⁻¹, moving the atoms mostly along a, with 55% of its kinetic energy on Nd, 28% on Se (28% on Se1) and 10% on Cr (10% on Cr2). A mode can be low because its atoms are heavy, so these shares needn't show which atom is held most loosely.", "A separate calculation of its harmonic spectrum, by frozen waves, found no imaginary mode at its own wavevectors.", "The remaining notes are on the crystal's structure and ground state.", "The magnetic order is undecided, since the lowest states are too close to rank with confidence.", "The ground state's bands, in r²SCAN, touch or overlap only slightly, and that functional can close a real gap."]}, "run_times": {"this_property": ["Drawing of randomly displaced supercells: 2 s on 4 vCPUs (AMD EPYC).", "Our DFT code, r²SCAN single point, 74 runs (spin-polarised): from 72 s (60 atoms, 18 k-points) to 7.3 min (100 atoms, 30 k-points) on 16 vCPUs (AMD EPYC), summing to 3.5 h.", "phono3py and FourPhonon, phonon Boltzmann transport with three-phonon scattering and randomly sampled four-phonon processes, after a fit of force constants to given forces (10 atoms, 910 three-phonon q-points): 4.8 min on 16 vCPUs (AMD EPYC).", "Together these used 57 vCPU-hours."]}}